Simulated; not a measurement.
{"formula": "Bi2PdO4", "space_group": "P4/ncc", "property": "lattice thermal conductivity", "of": {"temperature_K": 600}, "method": {"name": "the phonons' Boltzmann equation with three-phonon, four-phonon and isotope scattering, and wave-like tunnelling between branches, on forces from r²SCAN", "program": "The DFT code, phono3py 4.13 and FourPhonon 1.3, with our own scripts for the force constants", "known_error": "In our test of r²SCAN near 300 K on 7 crystals with such strongly damped phonons, it was typically a factor of 1.4 from the measured value, and mostly too low."}, "notes": ["The conductivity is a mean over directions, for the perfect lattice as it is at 0 K, whether or not that survives to this temperature.", "The force constants were fitted to the forces in 50 randomly displaced supercells, without the long-range forces of Born charges, for which the crystal's gap in r²SCAN is too narrow.", "The strongest bonds set the cubic forces' share, which says little of a loosely held atom.", "The carriers' medians are weighted by the heat that each mode carries, and that of the free path needn't be the product of the other two. These medians follow whichever modes still carry the heat, so more scattering can raise them.", "Branches are counted from the lowest at each wavevector.", "The phonons' mesh has 225 wavevectors, and a listed mode's share of the heat is that of all its equivalent wavevectors together. The modes nearest Γ also stand for the longer waves that the mesh misses, so their shares, and those of the lowest frequencies, depend on the mesh.", "Tunnelling between branches is in the conductivity, and is left out of the shares of the heat and of the medians.", "Wavevectors q are in the reciprocal axes of the conventional cell.", "The vibrations are calculated without spin–orbit coupling, which can shift them with such heavy atoms."], "caution": "Some of these results are doubtful; see the notes after them.", "values": {"conductivity_W_per_m_K": 2.6, "conductivity_by_axis_W_per_m_K": {"a": 2.4, "b": 2.4, "c": 2.8}, "isotopically_pure_conductivity_W_per_m_K": 2.6, "conductivity_in_100_nm_grains_W_per_m_K": 2.0, "conductivity_by_axis_within_one_100_nm_grain_W_per_m_K": {"a": 1.9, "b": 1.9, "c": 2.2}, "frequency_below_which_heat_is_carried_in_100_nm_grains_cm-1": {"50%": 40, "90%": 170}, "percent_of_heat_by_the_lowest_three_branches_in_100_nm_grains": 55, "lattice_thermal_diffusivity_mm2_per_s": 1.0, "isochoric_heat_capacity_MJ_per_m3_K": 2.47, "heat_carriers": {"median_free_path_nm": 26, "median_speed_km_per_s": 1.6, "median_lifetime_ps": 13, "percent_of_heat_capacity_that_carries_half_the_heat": 1.1}, "frequency_below_which_heat_is_carried_cm-1": {"50%": 35, "90%": 133}, "percent_of_heat_by_frequency_cm-1": {"0 to 50": 71, "50 to 100": 16, "100 to 150": 4, "150 to 200": 2, "200 to 250": 1, "250 to 300": 1, "over 300": 4}, "percent_of_heat_by_branch": {"1": 22, "2": 26, "3": 17, "4": 4, "5": 3, "6": 1, "7 to 84": 26}, "modes_that_carry_the_most_heat": [{"branch": 2, "at": "q = (1/5, 0, 1/9)", "equivalent_wavevectors": 8, "frequency_cm-1": 22, "speed_km_per_s": 2.3, "lifetime_ps": 38, "percent_of_heat": 4.8}, {"branch": 3, "at": "q = (1/5, 0, 1/9)", "equivalent_wavevectors": 8, "frequency_cm-1": 28, "speed_km_per_s": 2.7, "lifetime_ps": 25, "percent_of_heat": 4.3}, {"branch": 2, "at": "q = (1/5, 0, 0)", "equivalent_wavevectors": 4, "frequency_cm-1": 20, "speed_km_per_s": 2.4, "lifetime_ps": 47, "percent_of_heat": 4.2}, {"branch": 1, "at": "q = (1/5, 0, 0)", "equivalent_wavevectors": 4, "frequency_cm-1": 12, "speed_km_per_s": 1.5, "lifetime_ps": 92, "percent_of_heat": 3.1}, {"branch": 3, "at": "q = (1/5, 0, 0)", "equivalent_wavevectors": 4, "frequency_cm-1": 22, "speed_km_per_s": 2.8, "lifetime_ps": 23, "percent_of_heat": 2.7}, {"branch": 3, "at": "q = (0, 0, 1/9)", "equivalent_wavevectors": 2, "frequency_cm-1": 21, "speed_km_per_s": 3.2, "lifetime_ps": 41, "percent_of_heat": 2.4}, {"branch": 2, "at": "q = (1/5, 0, 2/9)", "equivalent_wavevectors": 8, "frequency_cm-1": 28, "speed_km_per_s": 2.0, "lifetime_ps": 28, "percent_of_heat": 2.2}, {"branch": 2, "at": "q = (2/5, 1/5, 0)", "equivalent_wavevectors": 8, "frequency_cm-1": 28, "speed_km_per_s": 2.7, "lifetime_ps": 14, "percent_of_heat": 2.0}], "heat_capacity_weighted_anharmonic_linewidth_percent_of_frequency": 4.8, "cubic_forces_at_classical_thermal_displacements_percent_of_harmonic": 24, "four_phonon_percent_of_heat_carrying_phonons_scattering": 11, "tunnelling_percent_of_conductivity": 14}, "structure": {"origin_choice": 2, "cell": {"a": 8.654, "c": 5.948}, "sites": [["Bi", "8f", 0.0787, 0.9213, 0.25], ["Pd", "4c", 0.25, 0.25, 0.0811], ["O", "16g", 0.0432, 0.1406, 0.0879]], "relaxed_in": "r²SCAN", "starting_structure": "a measured one from the Crystallography Open Database"}, "ground_state": {"method": "r²SCAN", "program": "dft", "energy_above_hull_meV_per_atom": 0, "magnetic_order": "none"}, "notes_on_the_results": {"notes": ["The conductivity would be 11% higher without four-phonon scattering, and 1% lower in the relaxation-time approximation.", "Our own correction for the longest sound waves, which phono3py's mesh samples poorly, gives 11% of the conductivity.", "The grains' walls are taken to scatter every phonon. The conductivity in grains includes 0.36 W/(m K) of tunnelling, which was calculated again with the walls' scattering added to the modes' widths. The values by axis within one grain include tunnelling.", "Tunnelling isn't calculated again for the mean values without four-phonon scattering and with one isotope of each element, but is held at 0.36 W/(m K).", "By the fitted force constants, the lowest optical mode at Γ is 40 cm⁻¹, moving the atoms mostly along c, with 90% of its kinetic energy on Bi and 10% on O; and the lowest mode of the waves that double the cell, at X, is 28 cm⁻¹, moving the atoms mostly along c, with 80% of its kinetic energy on Bi and 10% on O. Under 40 cm⁻¹ the fit can be off by tens of cm⁻¹, and can hide a weak instability. A mode can be low because its atoms are heavy, so these shares needn't show which atom is held most loosely.", "At 600 K its phonons are strongly damped. Heat then also shifts their frequencies, which is left out, and can change the value by a third or more.", "A separate calculation of its harmonic spectrum, by frozen waves, found no imaginary mode at its own wavevectors.", "The remaining notes are on the crystal's structure and ground state.", "The ground state's band edges weren't searched for again with spin–orbit coupling, so its gap with that may be too wide.", "In r²SCAN, a gap as narrow as this crystal's is often half the real one, or less."]}, "run_times": {"this_property": ["Drawing of randomly displaced supercells: 3 s on 4 vCPUs (AMD EPYC).", "r²SCAN single point, 54 runs: from 42 s (112 atoms, 12 k-points) to 4.3 min (140 atoms, 32 k-points) on 16 vCPUs, summing to 86 min.", "phono3py and FourPhonon, phonon Boltzmann transport with three-phonon scattering and randomly sampled four-phonon processes, after a fit of force constants to given forces (28 atoms, 225 three-phonon q-points): 5.6 min on 16 vCPUs (AMD EPYC).", "Together these used 24 vCPU-hours."]}}